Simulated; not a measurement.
{"formula": "Cs5AlH8", "space_group": "I-4", "property": "spin–orbit splittings at the band edges", "method": {"name": "r²SCAN with spin–orbit coupling", "program": "dft", "known_error": "In our tests on 11 semiconductors with no atom heavier than tellurium, r²SCAN's split-off energies were typically 5% under the measured ones (in Carrier and Wei, arXiv:cond-mat/0403409), while its gaps are usually too narrow, and its spin splittings have had only one test against measurement (Sakano et al., arXiv:1205.3005)."}, "notes": ["The bands, and so the gap, were made self-consistent with spin–orbit coupling, with no atom moved.", "Coordinates of k are in the reciprocal axes of the conventional cell.", "The remaining notes are on the crystal's structure and ground state.", "The gap in r²SCAN+rVV10 is typically 20 to 30% too narrow, by our tests."], "structure": {"cell": {"a": 8.702, "c": 10.471}, "sites": [["Cs", "2a", 0, 0, 0], ["Cs", "8g", 0.1252, 0.2852, 0.5979], ["Al", "2c", 0, 0.5, 0.25], ["H", "8g", 0.016, 0.6537, 0.3381], ["H", "8g", 0.1177, 0.2867, 0.8871]], "relaxed_in": "r²SCAN+rVV10", "starting_structure": "a calculated one from the Alexandria database"}, "values": {"r²SCAN_gap_without_the_coupling_eV": 2.93, "r²SCAN_gap_with_the_coupling_eV": 2.91, "valence_top_at": "near k = (0.04, 0.29, 0)", "conduction_bottom_at": "zone-boundary point k = (0.5, 0.5, 0)", "valence_spin_splitting_meV": 22, "conduction_spin_splitting_meV": 0, "conduction_spin_splitting_coefficient_α_eV_Å": "under 0.05"}, "ground_state": {"method": "r²SCAN+rVV10", "program": "dft", "energy_above_hull_meV_per_atom": 107, "magnetic_order": "none"}, "notes_on_the_results": {"notes": ["Without the coupling, neither edge is a threefold level that lies clear of the other bands, so no split-off energy is given.", "Spins at the valence edge: the band's two branches lie 22 meV apart. The edge is a valley away from the k-points at which time reversal makes them meet, so it has no linear coefficient.", "Spins at the conduction edge: the band's two branches lie within 1 meV of each other. Near the zone-boundary point k = (0.5, 0.5, 0) they have no splitting that is linear in k, or one with a coefficient under 0.05 eV Å. The fit gives about 0.040, which is too small to be resolved here."]}, "run_times": {"this_property": ["r²SCAN single point, 2 runs (14 atoms): 8 s (3×3×3 k-mesh) and 14 s (108 k-points) on 4 vCPUs (Intel Xeon).", "r²SCAN single point with band energies (14 atoms, 3×3×3 k-mesh, bands at 46 k-points): 8 s on 16 vCPUs (Intel Xeon).", "r²SCAN single point with band energies, 2 runs (14 atoms, 3×3×3 k-mesh): 17 s (bands at 15 k-points) and 23 s (bands at 30 k-points) on 4 vCPUs (Intel Xeon).", "r²SCAN+SOC single point with band energies (14 atoms, 3×3×3 k-mesh, with a search for the band edges over many further k-points): 36 s on 16 vCPUs (Intel Xeon).", "Together these used 16 vCPU-minutes."]}}